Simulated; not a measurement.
{"formula": "C13H8BrClFNO", "space_group": "P-1", "property": "spin–orbit splittings at the band edges", "method": {"name": "r²SCAN with spin–orbit coupling", "program": "dft", "known_error": "In our tests on 11 semiconductors with no atom heavier than tellurium, r²SCAN's split-off energies were typically 5% under the measured ones (in Carrier and Wei, arXiv:cond-mat/0403409), while its gaps are usually too narrow, and its spin splittings have had only one test against measurement (Sakano et al., arXiv:1205.3005)."}, "notes": ["The bands, and so the gap, were made self-consistent with spin–orbit coupling, with no atom moved.", "The crystal has an inversion, which with time reversal keeps every level twofold, so no band's spins are split.", "Coordinates of k are in the reciprocal axes of the conventional cell.", "The remaining notes are on the crystal's structure and ground state.", "In a crystal of molecules, the gap in r²SCAN+rVV10 was typically 35 to 45% narrower than by G₀W₀ in our tests."], "values": {"r²SCAN_gap_without_the_coupling_eV": 2.32, "r²SCAN_gap_with_the_coupling_eV": 2.32, "valence_top_at": "near k = (−0.21, 0.33, 0.08)", "conduction_bottom_at": "zone-boundary point k = (0, 0, 0.5)", "valence_spin_splitting_meV": 0, "valence_spin_splitting_coefficient_α_eV_Å": 0, "conduction_spin_splitting_meV": 0, "conduction_spin_splitting_coefficient_α_eV_Å": 0}, "structure": {"cell": {"a": 8.007, "b": 8.548, "c": 10.685, "alpha": 68.55, "beta": 68.58, "gamma": 62.59}, "sites": [["C", "2i", -0.0037, 0.3179, 0.4259], ["C", "2i", 0.047, 0.6638, 0.7921], ["C", "2i", 0.0784, 0.1572, 0.2157], ["C", "2i", 0.0856, 0.5849, 0.6863], ["C", "2i", 0.126, 0.1375, 0.4325], ["C", "2i", 0.1702, 0.0545, 0.3251], ["C", "2i", 0.2141, 0.0371, 0.5485], ["C", "2i", 0.3476, 0.5223, 0.2367], ["C", "2i", 0.35, 0.4446, 0.1427], ["C", "2i", 0.4323, 0.8444, 0.7616], ["C", "2i", 0.436, 0.7725, 0.6614], ["C", "2i", 0.4547, 0.4119, 0.3351], ["C", "2i", 0.4599, 0.2641, 0.1402], ["H", "2i", 0.0376, 0.6205, 0.4909], ["H", "2i", 0.1147, 0.5867, 0.8783], ["H", "2i", 0.1671, 0.1065, 0.6306], ["H", "2i", 0.2647, 0.6654, 0.2326], ["H", "2i", 0.3419, 0.8408, 0.4159], ["H", "2i", 0.3498, 0.9865, 0.7617], ["H", "2i", 0.4545, 0.4677, 0.4113], ["H", "2i", 0.4589, 0.21, 0.0633], ["O", "2i", 0.2942, 0.8846, 0.3275], ["N", "2i", 0.3415, 0.8737, 0.5534], ["Br", "2i", 0.1282, 0.0456, 0.0756], ["Cl", "2i", 0.241, 0.359, 0.6988], ["F", "2i", 0.2403, 0.5488, 0.05]], "relaxed_in": "r²SCAN+rVV10", "starting_structure": "a measured one from the Crystallography Open Database"}, "ground_state": {"method": "r²SCAN+rVV10", "program": "dft", "energy_above_hull_meV_per_atom": 312, "magnetic_order": "none"}, "notes_on_the_results": {"notes": ["Without the coupling, neither edge is a threefold level that lies clear of the other bands, so no split-off energy is given.", "The remaining notes are on the crystal's structure and ground state.", "Its volume ends 7% smaller than in the measured structure from which it began. The calculation leaves out thermal and zero-point expansion."]}, "run_times": {"this_property": ["r²SCAN single point, 2 runs (52 atoms): 7 s (3×3×3 k-mesh) and 13 s (80 k-points) on 16 vCPUs (AMD EPYC).", "r²SCAN single point with band energies, 3 runs (52 atoms, 3×3×3 k-mesh): from 12 s (bands at 44 k-points) to 50 s (bands at 97 k-points) on 16 vCPUs, summing to 74 s.", "r²SCAN+SOC single point with band energies (52 atoms, 3×3×3 k-mesh, with a search for the band edges over many further k-points): 22 s on 16 vCPUs (AMD EPYC).", "Together these used 31 vCPU-minutes."]}}